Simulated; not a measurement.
{"formula": "Ga2TeSeS", "space_group": "Cc", "property": "electric field gradients and quadrupole couplings", "method": {"name": "r²SCAN+rVV10", "program": "dft", "known_error": "In our tests on 74 crystals, 83 quadrupole couplings of various elements lay typically 10% from the measured ones, and within 25% four times in five, though small ones can be far off."}, "notes": ["The gradients are for atoms at rest. Vzz is the tensor's principal value of largest size. A coupling is the size of eQVzz/h, for the isotope's tabulated quadrupole moment Q (Stone, IAEA, INDC(NDS)-0833, 2021). A site's number counts its element's sites in the structure's order.", "Spin–orbit coupling is left out, which can move the gradients at and beside Te. In our tests it moved some heavy elements' by next to nothing, and Bi's in Bi₂Se₃ by over half.", "The remaining notes are on the crystal's structure and ground state.", "The gap in r²SCAN+rVV10 is typically 20 to 30% too narrow, by our tests."], "structure": {"cell": {"a": 11.7, "b": 6.903, "c": 7.631, "beta": 121.27}, "sites": [["Ga", "4a", 0, 0.0535, 0], ["Ga", "4a", 0.1623, 0.386, 0.5061], ["Te", "4a", 0.0105, 0.4183, 0.1072], ["Se", "4a", 0.3606, 0.412, 0.1233], ["S", "4a", 0.1977, 0.0896, 0.6377]], "relaxed_in": "r²SCAN+rVV10", "starting_structure": "a calculated one from the Open Quantum Materials Database"}, "values": {"sites": {"Ga1": {"Vzz_1e21_V_per_m2": -6.36, "asymmetry": 0.1, "Vzz_axis": "towards a neighbouring S", "isotope": "69Ga", "quadrupole_coupling_size_MHz": 26.3, "highest_NQR_line_MHz": 13.2}, "Ga2": {"Vzz_1e21_V_per_m2": -5.79, "asymmetry": 0.34, "Vzz_axis": "towards a neighbouring S", "isotope": "69Ga", "quadrupole_coupling_size_MHz": 23.9, "highest_NQR_line_MHz": 12.2}, "Te": {"Vzz_1e21_V_per_m2": -24.9, "asymmetry": 0.16}, "Se": {"Vzz_1e21_V_per_m2": -19.1, "asymmetry": 0.08}, "S": {"Vzz_1e21_V_per_m2": -14.3, "asymmetry": 0.58, "isotope": "33S", "quadrupole_coupling_size_MHz": 24.0, "highest_NQR_line_MHz": 12.7}}}, "ground_state": {"method": "r²SCAN+rVV10", "program": "dft", "energy_above_hull_meV_per_atom": 37, "magnetic_order": "none"}, "notes_on_the_results": {"notes": ["By Löwdin's projections, Ga1's p orbital along the axis of Vzz holds 0.60 electrons, and the two across it 0.57 each on average; Ga2's p orbital along the axis of Vzz holds 0.60 electrons, and the two across it 0.60 each on average. These counts move charge from anions to cations, so they compare only between sites with like neighbours, and to about 0.03 electron. In our tests an imbalance of under 0.2 electron followed the gradient poorly."]}, "run_times": {"this_property": ["r²SCAN+rVV10 single point with electric field gradients (10 atoms, 144 k-points): 50 s on 4 vCPUs (AMD EPYC).", "r²SCAN+rVV10 single point (10 atoms, 144 k-points): 85 s on 4 vCPUs (AMD EPYC).", "Together these used 9.0 vCPU-minutes."]}}